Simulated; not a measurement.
{"formula": "Mg11Mn2O13", "space_group": "Immm", "property": "effective masses", "method": {"name": "r²SCAN+U without spin–orbit coupling or phonons, as the bare bands' conductivity masses, averaged over each edge's carriers at 300 K", "program": "The DFT code and BoltzTraP2 26.3.1", "known_error": "We have no test on magnets, whose masses depend strongly on the functional and the U."}, "notes": ["A carrier's mass is the harmonic mean over directions.", "The distance to the next band is the least at one k-point, among the states within 0.1 eV of the edge.", "The moments are held in their order, which a real crystal may have lost at 300 K. Another order, even of nearly the same energy, can halve or double a heavy mass.", "Values are capped at 50 mₑ. A heavier mass is only rough, and the interpolation's noise can make it far too light.", "These masses can depend strongly on the U, and with the same U two codes differed by a quarter in one of our tests. Real carriers in such a crystal may hop as small polarons, which are left out.", "The remaining notes are on the crystal's structure and ground state.", "In our tests on oxides of divalent Mn or Ni, the gap in r²SCAN with a U was mostly too narrow, by up to 1.8 eV.", "r²SCAN+U can choose the wrong magnetic order, or give one to a crystal that really has none."], "values": {"electron_mass_mₑ": 0.39, "electron_masses_by_direction_mₑ": {"along b": 0.37, "along a": 0.38, "along c": 0.41}, "electron_density_of_states_mass_mₑ": 0.38, "effective_density_of_conduction_states_at_300_K_per_cm3": 5.8e+18, "distance_to_the_next_conduction_band_of_its_spin_eV": 0.39, "hole_mass_mₑ": 2.6, "hole_masses_by_direction_mₑ": {"along b": 1.1, "along a": 4.9, "along c": "over 50"}, "hole_density_of_states_mass_mₑ": 6.8, "effective_density_of_valence_states_at_300_K_per_cm3": 4.5e+20, "distance_to_the_next_valence_band_of_its_spin_eV": 0.0}, "structure": {"cell": {"a": 2.995, "b": 4.248, "c": 39.133}, "sites": [["Mg", "2a", 0, 0, 0], ["Mg", "4i", 0, 0, 0.0755], ["Mg", "4i", 0, 0, 0.2314], ["Mg", "4i", 0, 0, 0.3072], ["Mg", "4i", 0, 0, 0.3861], ["Mg", "4i", 0, 0, 0.4621], ["Mn", "4i", 0, 0, 0.1534], ["O", "2d", 0.5, 0, 0.5], ["O", "4j", 0.5, 0, 0.0377], ["O", "4j", 0.5, 0, 0.1123], ["O", "4j", 0.5, 0, 0.1946], ["O", "4j", 0.5, 0, 0.2695], ["O", "4j", 0.5, 0, 0.3467], ["O", "4j", 0.5, 0, 0.4239]], "relaxed_in": "r²SCAN+U (U = 1.7 eV on Mn)", "starting_structure": "a calculated one from the Materials Project"}, "ground_state": {"method": "r²SCAN+U", "program": "dft", "energy_above_hull_meV_per_atom": 13, "magnetic_order": "antiferromagnetic"}, "notes_on_the_results": {"notes": ["Holes: 1.07 mₑ along b, 4.92 along a and 2300 along c, with a harmonic mean of 2.63. Their density-of-states mass, with all bands and valleys, is 6.81 mₑ. Two bands of one spin meet at the edge.", "The magnetic cell is twice as large as the crystal's primitive cell. That folds the bands, so the next band can be the same one, brought from another wavevector."]}, "run_times": {"this_property": ["r²SCAN+U single point with band energies, 7 runs (52 atoms, 108 k-points, spin-polarised): from 39 s (bands at 1 k-point) to 3.6 min (bands at 320 k-points) on 16 vCPUs (AMD EPYC), summing to 16 min.", "BoltzTraP2, band interpolation and Boltzmann transport (52 atoms, 12 bands, 570 irreducible k-points): 32 s on 4 vCPUs (AMD EPYC).", "Together these used 4.2 vCPU-hours."]}}